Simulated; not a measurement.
{"formula": "Ca3GaAl", "space_group": "Cmcm", "property": "plasma frequency and Fermi velocity", "method": {"name": "r²SCAN", "program": "The DFT code and BoltzTraP2 26.3.1", "known_error": "In our tests on 28 metals, its plasma frequencies missed the measured ones by 13% in the median and were mostly too high, most of all in the magnets Fe and FeSn, at 1.7 and 2.6 times the measured."}, "notes": ["BoltzTraP2 interpolated the bands from 6318 irreducible k-points. The sums over the Fermi surface are at 300 K, without spin–orbit coupling. The plasma frequency is Drude's, unscreened. All electrons are taken to have one mean free path λ, which isn't calculated. Correlations that make electrons heavier are left out."], "structure": {"cell": {"a": 5.213, "b": 20.966, "c": 5.205}, "sites": [["Ca", "4c", 0, 0.0745, 0.25], ["Ca", "4c", 0, 0.2498, 0.25], ["Ca", "4c", 0, 0.4248, 0.25], ["Ga", "4c", 0, 0.66, 0.25], ["Al", "4c", 0, 0.8396, 0.25]], "relaxed_in": "r²SCAN", "starting_structure": "a calculated one from the Alexandria database"}, "values": {"plasma_frequency_eV": 4.53, "rms_fermi_velocity_1e5_m_per_s": 7.08, "resistivity_times_mean_free_path_1e-16_ohm_m2": 18.1, "lowest_plasma_frequency_eV": 4.43, "highest_plasma_frequency_eV": 4.59, "resistivity_times_mean_free_path_along_best_axis_1e-16_ohm_m2": 17.9, "resistivity_times_mean_free_path_along_worst_axis_1e-16_ohm_m2": 18.2}, "ground_state": {"method": "r²SCAN", "program": "dft", "energy_above_hull_meV_per_atom": 81, "magnetic_order": "none"}, "notes_on_the_results": {"notes": ["The plasma frequency is 4.59 eV along c, 4.56 along a and 4.43 along b, with a root mean square of 4.53. On their own k-mesh, these sums have 0.44 states per eV and atom at the Fermi level.", "The resistivity times λ is 17.9 × 10⁻¹⁶ Ω m² along b, 18.0 along c and 18.2 along a, with a harmonic mean of 18.1."]}, "run_times": {"this_property": ["r²SCAN single point with band energies, 13 runs (10 atoms, 160 k-points): from 12 s (bands at 60 k-points) to 59 s (bands at 2,290 k-points) on 16 vCPUs (AMD EPYC), summing to 6.2 min.", "BoltzTraP2, band interpolation and Boltzmann transport, 5 runs (10 atoms): from 6 s (8 bands, 60 irreducible k-points) to 33 s (10 bands, 2,290 irreducible k-points) on 4 vCPUs (AMD EPYC), summing to 63 s.", "BoltzTraP2, band interpolation and Boltzmann transport (10 atoms, 10 bands, 6,318 irreducible k-points): 2.9 min on 32 vCPUs (AMD EPYC).", "Together these used 3.3 vCPU-hours."]}}